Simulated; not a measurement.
{"property": "segregation of a dopant, solute or vacancy to a planar fault", "host": "Au", "host_structure": "fcc", "fault": "intrinsic stacking fault on (1 1 1)", "guest": "Ge on a site of Au", "series": ["Guests on sites of Au at the intrinsic stacking fault on (1 1 1) in fcc Au"], "definition": "A segregation energy is that of the cell with the guest at a site, less that with it at the reference, 13.1 Å from the fault's middle. A negative one means that the fault binds the guest.", "method": "r²SCAN in VASP 6.6.1, with plane waves and PAW, in a fixed periodic cell of 132 sites, in which the faults lie 26 Å apart and the guest 10.1 Å from its images. The learned potential PET-MAD, which knows no charge, relaxed 15 starts, with the guest or its neighbours pushed off each site. r²SCAN relaxed every atom, from each ideal site, with no shake to break a start's symmetry. It took the PAW files Au and Ge_d, and our own optimiser moved the atoms. Any Bader charges are critic2's, on VASP's grid, and any moments are within the PAW spheres. The plane waves had a cutoff of 390 eV, with Gaussian smearing of 0.2 eV, and energies are taken to zero width. It was relaxed on 4×4×1 k-points, and its energy is on 6×6×2. Each final structure was run with and without spin, on the coarser mesh, and the lower state kept. PBEsol and RPBE repeated the main sites as single points on r²SCAN's structures, at 390 and 390 eV. The structures were scaled by 0.989 for PBEsol and 1.017 for RPBE, which brings the pure host to that functional's own volume. There is no spin–orbit coupling, and no vibration or temperature. Neighbours are listed out to 3.56 Å, or to 1.22 times the nearest one's distance if that is more. The clean fault's and the perfect crystal's values are from smaller cells, with their own meshes and cutoffs.", "known_errors": "No segregation energy has been checked directly. The changes that they imply in an intrinsic fault's energy missed their check against four measured alloys of Cu and Ag, with 5 to 10% of solute: all fell, as measured, but the median error was 75% (8 mJ/m²), and the three of Cu fell too far. Wider or longer cells, or denser k-meshes, moved the energies of ten substitutional solutes in nonmagnetic elemental metals by 0.005 eV (5%) on average, and at most by 0.02. Larger cells weren't tried in compounds. A search with three times the starts and no symmetry changed one of 13 cases drawn at random, none of them an interstitial, by over 0.01 eV. That was Ni in TiN, by 0.06, which can leave its site in several directions. A metal's expansion is an estimate, corrected by the finer mesh's stress and a guessed stiffness, and can differ by 0.05 Å from its relaxed structure's. Any checks and tests that are quoted were made in another program, our DFT code, on like cells. On six nonmagnetic solutes in metals, the two programs' segregation energies differed on average by 0.005 eV (6%) in r²SCAN, and 0.006 (9%) in PBEsol and RPBE.", "segregation_energy_on_the_site_nearest_the_fault's_middle_eV": {"r2SCAN": -0.05, "PBEsol": -0.079, "RPBE": -0.04}, "agreement": "The methods agree on the sign. They span 0.039, or 69% of their mean size.", "sites": [{"height_ang": -1.2, "segregation_energy_eV": {"r2SCAN": -0.05, "PBEsol": -0.079, "RPBE": -0.04}, "r2SCAN": {"without_the_guest": {"stacking": "hexagonal", "neighbours_ang": "6 Au at 2.918, 3 Au at 2.926, 3 Au at 2.936"}, "neighbours_ang": "6 Au at 2.914, 3 Au at 2.921, 3 Au at 2.928", "move_off_the_site_ang": 0.0, "bader_charge_e": 0.5, "segregation_on_the_coarser_mesh_eV": -0.098}}, {"height_ang": -3.59, "segregation_energy_eV": {"r2SCAN": -0.024, "PBEsol": -0.043, "RPBE": -0.017}, "r2SCAN": {"without_the_guest": {"stacking": "cubic", "neighbours_ang": "9 Au at 2.918, 3 Au at 2.926"}, "neighbours_ang": "3 Au at 2.895, 6 Au at 2.909, 3 Au at 2.948", "move_off_the_site_ang": 0.04, "bader_charge_e": 0.5, "segregation_on_the_coarser_mesh_eV": -0.041}}, {"height_ang": -5.98, "segregation_energy_eV": {"r2SCAN": -0.008}, "r2SCAN": {"without_the_guest": {"stacking": "cubic", "neighbours_ang": "12 Au at 2.918"}, "neighbours_ang": "9 Au at 2.910, 3 Au at 2.927", "move_off_the_site_ang": 0.01, "bader_charge_e": 0.5, "segregation_on_the_coarser_mesh_eV": -0.016}}, {"height_ang": -10.74, "segregation_energy_eV": {"r2SCAN": 0.0}, "r2SCAN": {"without_the_guest": {"stacking": "cubic", "neighbours_ang": "12 Au at 2.918"}, "neighbours_ang": "6 Au at 2.908, 3 Au at 2.913, 3 Au at 2.922", "move_off_the_site_ang": 0.01, "bader_charge_e": 0.5, "segregation_on_the_coarser_mesh_eV": -0.003}}, {"height_ang": -13.13, "role": "the reference", "stands_at_eV": 0.0, "r2SCAN": {"without_the_guest": {"stacking": "cubic", "neighbours_ang": "12 Au at 2.918"}, "neighbours_ang": "6 Au at 2.908, 6 Au at 2.918", "move_off_the_site_ang": 0.0, "bader_charge_e": 0.5}}], "change_in_the_fault's_energy_for_each_percent_of_those_sites_mJ_per_m2": {"about": "It's an estimate for dilute guests spread at random, with no segregation. One part sums the energies on the 6 atomic planes of Au nearest the fault, and is uncertain by about 0.7, from the reference alone. The other is from the fault's own stress, as each per cent changes the lattice by +0.015%, taken as alike along all axes.", "r2SCAN": -3.3, "its_parts": {"from_the_sites": -3.6, "from_the_lattice": 0.2}}, "relaxation_volume_at_the_reference_from_the_cell's_pressure_r2SCAN_ang3": 0.8, "clean_fault_r2SCAN": {"energy_mJ_per_m2": 30.9, "expansion_along_the_normal_ang": 0.04, "volume_for_each_site_ang3": 17.6}, "perfect_crystal_r2SCAN": {"space_group": "Fm-3m (225)", "unstrained_cell_to_which_the_indices_refer": {"a_ang": 4.127, "b_ang": 4.127, "c_ang": 4.127, "alpha": 90.0, "beta": 90.0, "gamma": 90.0}, "bulk_modulus_at_fixed_shape_and_sites_GPa": 155}, "structures_r2SCAN": {"about": "The atoms are those nearest the guest, in Å from it, with z along the fault's normal.", "cell_ang": [[8.754, -5.054, 0.0], [0.0, 10.108, 0.0], [0.0, 0.0, 26.255]], "at_a_height_of_-1.2_ang": ["Ge 0.000 0.000 0.000", "Au 1.458 2.523 -0.003", "Au 2.914 0.001 -0.003", "Au -1.456 -2.524 -0.003", "Au 1.456 -2.524 -0.003", "Au -2.914 0.001 -0.003", "Au -1.458 2.523 -0.003", "Au 1.455 0.840 -2.389", "Au 0.000 -1.680 -2.389", "Au -1.455 0.840 -2.389", "Au 1.458 0.842 2.396", "Au 0.000 -1.684 2.396", "Au -1.458 0.842 2.396", "Au -2.917 -1.684 -2.398", "Au 2.917 -1.684 -2.398", "Au 0.000 3.368 -2.398", "Au -2.915 -1.683 2.404", "Au 2.915 -1.683 2.404", "Au 0.000 3.366 2.404", "Au 0.000 0.000 4.793", "Au -4.376 -2.527 -0.005", "Au 0.000 5.053 -0.005", "Au 4.376 -2.527 -0.005", "Au 1.458 -4.214 -2.403", "Au -2.921 3.370 -2.403", "Au 1.458 -4.216 2.404", "Au -2.922 3.370 2.404", "Au -1.458 -0.842 -4.781", "Au 0.000 1.683 -4.781", "Au 1.458 -0.842 -4.781"], "at_the_reference": ["Ge 0.000 0.000 0.000", "Au 1.454 2.519 0.000", "Au 2.908 0.000 0.000", "Au -1.454 -2.519 0.000", "Au 1.454 -2.519 0.000", "Au -2.908 0.000 0.000", "Au -1.454 2.519 0.000", "Au 1.455 0.840 -2.385", "Au -1.455 -0.840 2.385", "Au 1.455 -0.840 2.385", "Au 0.000 -1.680 -2.385", "Au 0.000 1.680 2.385", "Au -1.455 0.840 -2.385", "Au 2.919 1.685 2.388", "Au -2.919 -1.685 -2.388", "Au 0.000 -3.371 2.388", "Au 2.919 -1.685 -2.388", "Au -2.919 1.685 2.388", "Au 0.000 3.371 -2.388", "Au -4.377 -2.527 0.000", "Au 0.000 5.054 0.000", "Au -4.377 2.527 0.000", "Au 2.919 -3.369 2.387", "Au 1.458 -4.212 -2.387", "Au -1.458 4.212 2.387", "Au -2.919 3.369 -2.387", "Au 1.458 0.842 4.772", "Au -1.458 -0.842 -4.772", "Au 0.000 -1.683 4.772", "Au 1.458 -0.842 -4.772"]}, "run_times": ["r²SCAN relaxation of the perfect crystal, in VASP (1 atoms): 424 s on 16 vCPUs (AMD EPYC).", "r²SCAN relaxation of a fault, with single points of it and of the perfect crystal, in VASP (11 atoms): 1,993 s on 32 vCPUs (AMD EPYC).", "a search of a guest's sites and forms on the learned potential PET-MAD (132 atoms): 46 s on 16 vCPUs (AMD EPYC).", "r²SCAN runs of the wide cell without a guest, in VASP, 2 runs (132 atoms): 7,408 to 7,513 s each on 32 vCPUs (AMD EPYC).", "r²SCAN relaxation and single point of a guest at one site, in VASP, 5 runs (132 atoms): 8,142 to 17,646 s each on 32 vCPUs (AMD EPYC, Intel Xeon).", "PBEsol search for the perfect crystal's volume, in VASP (1 atoms): 59 s on 16 vCPUs (Intel Xeon).", "PBEsol single points on r²SCAN's structures, in VASP, 3 runs (132 atoms): 3,559 to 6,167 s each on 32 vCPUs (AMD EPYC, Intel Xeon).", "RPBE search for the perfect crystal's volume, in VASP (1 atoms): 77 s on 16 vCPUs (Intel Xeon).", "RPBE single points on r²SCAN's structures, in VASP, 3 runs (132 atoms): 5,204 to 6,626 s each on 32 vCPUs (AMD EPYC)."]}